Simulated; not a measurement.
{"formula": "C14H16MnN2O6", "space_group": "P2_1/c", "property": "orbital make-up of the electronic states", "method": {"name": "r²SCAN+rVV10, with Löwdin's projections of the states", "program": "our DFT code", "known_error": "In our tests on 61 crystals, our DFT code and VASP agreed within 0.05 eV on a centre and 1 point on a share nine times in ten, but another choice of orbitals often changes a share by 10 to 60% of itself, and typically moves a centre by 0.1 eV, or by 0.3 for an early metal's d and 0.7 for a metal's p."}, "notes": ["Our DFT code projects the states on free atoms' orbitals, made orthogonal by Löwdin's method, and our own script averages over energy, so counts and shares are approximate.", "A shell's centre is the mean energy of the middle 80% of its filled states, over all its element's atoms, and its marks are the means around their 10% and 90% points. Its count includes its share of the bonds, so a formally empty shell has one too.", "What a shell has below the lowest energy that is counted, as in the 2s bands of N, O and F, is left out, so its count can be short.", "Energies are from the valence-band top, and states are counted down to −12 eV. A shell may have gaps between its marks, so its centre is a mean and needn't be a level. Weight in a distant band can pull a mark far out, and the centre too.", "The shares of the highest filled and the lowest empty state are means over any states that are degenerate with them. Those within 0.3 eV can differ, since a flatter band nearby can outweigh that state.", "The rest of the states lies in shells that aren't named, such as most elements' outer s, or in no orbital, as between the atoms. Most metals' empty p shells aren't projected on, so their neighbours' counts and shares take in part of that weight.", "The remaining notes are on the crystal's structure and ground state.", "Without a U, the gap in r²SCAN+rVV10 of a compound with moments on an open d shell can be several times too narrow.", "r²SCAN+rVV10 can choose the wrong magnetic order, or give one to a crystal that really has none."], "caution": "The crystal's structure or ground state is in some doubt; see the notes after the results.", "structure": {"cell": {"a": 9.193, "b": 8.49, "c": 11.114, "beta": 124.5}, "sites": [["N", "4e", 0.2694, 0.0688, 0.0575], ["H", "4e", 0.0209, 0.1588, 0.2055], ["H", "4e", 0.0903, -0.0085, 0.2908], ["H", "4e", 0.1751, 0.0469, 0.6357], ["H", "4e", 0.1668, 0.1742, 0.8582], ["H", "4e", 0.2714, 0.7039, 0.3365], ["H", "4e", 0.3025, 0.0409, 0.563], ["H", "4e", 0.394, 0.5319, 0.7613], ["H", "4e", 0.4567, 0.2295, 0.4194], ["Mn", "2a", 0, 0, 0], ["C", "4e", 0.1428, 0.664, 0.0215], ["C", "4e", 0.2599, 0.5289, 0.1201], ["C", "4e", 0.287, 0.151, 0.964], ["C", "4e", 0.4, 0.666, 0.3657], ["C", "4e", 0.4161, 0.5791, 0.267], ["C", "4e", 0.4149, 0.0349, 0.1891], ["C", "4e", 0.4496, 0.2034, -0.0011], ["O", "4e", 0.0909, 0.0642, 0.2217], ["O", "4e", 0.093, 0.6622, 0.8897], ["O", "4e", 0.0995, 0.733, 0.5769]], "relaxed_in": "r²SCAN+rVV10", "starting_structure": "a measured one from the Crystallography Open Database"}, "values": {"filled_shells": {"N 2p": {"electrons_per_atom": 3.2, "centre_eV": -5.34, "lower_mark_eV": -8.6, "upper_mark_eV": -3.1}, "H 1s": {"electrons_per_atom": 0.6, "centre_eV": -7.31, "lower_mark_eV": -10.0, "upper_mark_eV": -4.6}, "Mn 3d": {"electrons_per_atom": 5.2, "centre_eV": -1.85, "lower_mark_eV": -4.8, "upper_mark_eV": -0.1}, "C 2p": {"electrons_per_atom": 2.4, "centre_eV": -6.28, "lower_mark_eV": -9.2, "upper_mark_eV": -3.0}, "O 2p": {"electrons_per_atom": 4.8, "centre_eV": -5.31, "lower_mark_eV": -9.4, "upper_mark_eV": -2.7}}, "shares_within_0.3_eV_of_the_valence_band_top_percent": {"Mn 3d": 65, "O 2p": 17, "N 2p": 8, "C 2p": 3, "H 1s": 1, "the rest": 6}, "shares_within_0.3_eV_of_the_conduction_band_bottom_percent": {"C 2p": 63, "N 2p": 25, "Mn 3d": 3, "H 1s": 3, "O 2p": 1, "the rest": 5}, "shares_of_the_highest_filled_state_percent": {"Mn 3d": 60, "N 2p": 13, "O 2p": 13, "C 2p": 5, "H 1s": 2, "the rest": 7}, "shares_of_the_lowest_empty_state_percent": {"C 2p": 60, "N 2p": 22, "Mn 3d": 8, "H 1s": 3, "O 2p": 2, "the rest": 5}, "other_spins_edge_below_the_valence_band_top_eV": 2.21, "other_spins_edge_above_the_conduction_band_bottom_eV": 0.13, "top_and_bottom_have_opposite_spins": true}, "ground_state": {"method": "r²SCAN+rVV10", "program": "our DFT code", "energy_above_hull_meV_per_atom": 150, "magnetic_order": "ferromagnetic", "kind_of_order_is_decided_in_this_method": false}, "notes_on_the_results": {"notes": ["The remaining notes are on the crystal's structure and ground state.", "The magnetic order is undecided, since the lowest states are too close to rank with confidence."]}, "run_times": {"this_property": ["Our DFT code, r²SCAN+rVV10 single point with density of states (78 atoms, 3×3×3 k-mesh, 294-point k-mesh for the density of states, spin-polarised): 5.1 min on 16 vCPUs (AMD EPYC)."]}}